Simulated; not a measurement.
{"material": "amorphous SiO₂/largely crystalline HfO₂ with an oxide layer of 75% Ba and 25% Sc", "family": "dipole layers between amorphous silica and largely crystalline hafnia", "design": {"dopant": "Ba", "codopant": "Sc", "share": 25}, "added_cations_1e14_per_cm2": {"Ba": 5.44, "Sc": 1.81}, "method": "Learned potentials made this structure. NEP89 quenched the two films, and PET-MAD relaxed them, and then, with every mass set to 25 u, melted the middle of the stack at 5000 K, held it at 3200 K for 4.5 ps, cooled it to 1400 K in 9 ps and then to 100 K, and relaxed it. r²SCAN at 500 eV (PAW, Γ point, dipole correction) then relaxed it for up to 12 steps, towards 0.12 eV/Å. Atoms tagged 0 stayed where the potentials put them, and those tagged 2 moved as one body. The undoped stacks' and crystalline oxides' values were calculated beforehand in the DFT code, with the same PAW files. A threshold shift is the vacuum step of a blank, which is the same stack with a layer of HfO₂, less this stack's.", "check_against_measurements": "This method missed its check: for six elements, differences between mean shifts were 0.32 V off, where 0.25 was allowed and predicting no change gives 0.44. That supports a large change's direction, and not its size. The other quantities are unchecked. No measured shift was compared for Ba. Measured with Sc alone, in other stacks: −0.05 V for a whole film of its oxide, with fixed charge taken out (Adachi et al., ECS Transactions 11(4), 157, 2007).", "limits": "There is no silicon channel, gate metal or fixed charge, and the layer was put at the interface by hand. The potentials have no explicit long-range electrostatics. PET-MAD's energies favour large dipoles more than r²SCAN's do, so it probably exaggerates differences between layers. The slab's free faces can set its gap. The melt's height is fixed by an assumed volume for each oxide, which the added thickness mostly repeats.", "note": "This is one small glass. Its step scatters from glass to glass by 0.6 to 1.2 V, depending on the layer, so only the mean of many is a prediction. A state's shares are as the DFT code divides it among the atoms, and another division would give other shares.", "zero_of_the_shifts": "The blank only adds HfO₂ to HfO₂, which should shift nothing, yet its vacuum step lies 0.26 ± 0.05 V from that of the stack with no layer, for an unknown cause. So the zero of these shifts is unsure by about that much, and those from the blank were mostly more negative than the measured ones.", "threshold_shift_of_all_cells_V": {"mean": -1.13, "standard_error": 0.088, "cells": 126, "mean_from_the_stack_with_no_layer": -0.873}, "r2SCAN": {"vacuum_step_hafnia_less_silica_eV": -0.091, "slab_gap_eV": 3.845, "highest_filled_state_shares": {"O": 0.95, "Si": 0.0, "Hf": 0.04, "Ba": 0.01, "Sc": 0.01}, "lowest_empty_state_shares": {"O": 0.67, "Si": 0.18, "Hf": 0.02, "Ba": 0.13, "Sc": 0.01}, "threshold_shift_V": -1.011, "largest_force_left_eV_per_angstrom": 0.249, "dopants": {"Ba": {"effective_coordination_number": 5.03, "oxygen_bond_angstrom": 2.705, "share_of_its_oxygens_on_Si": 0.38, "share_of_its_oxygens_on_Hf": 0.62}, "Sc": {"effective_coordination_number": 5.55, "oxygen_bond_angstrom": 2.124, "share_of_its_oxygens_on_Si": 0.17, "share_of_its_oxygens_on_Hf": 0.83}}, "Si_O_Si_bridges": 45, "oxygens_on_one_Si": 6, "O_O_bonds": 0}, "structure_from_the_learned_potentials": {"cell_angstrom": [10.5, 10.5, 29.0], "elements": "O Si O Si O O Si Si O Si O Si O O O O Si O O O O Si Si O O O Si O O O O O Si O O O O Si O O O O Si O O Si Si Si O O O Si O O Si O O O O O O Si Si O O O O O Si Si Si Si O O O O O Hf O Hf O Hf O O O O Hf O O O Hf O O O Hf Hf O O O O O Hf O O O Hf O O O O O Hf Hf Hf Hf Hf Hf O O Hf O O O O Hf Hf O Hf O O Hf O Hf O O O O Hf Hf Hf O O O O Ba O Ba Ba Sc O Sc O O Ba O Ba O Ba O O O", "tags": "11000111100000111010100001100110101010001001010000001100100111111111110012121112111122121221121111122122122212211212212221221212222211112212121111111111111111111", "positions_angstrom": [[3.322, 9.834, 12.696], [7.054, 2.291, 11.129], [5.775, 4.204, 5.38], [0.482, 7.724, 6.024], [7.397, 4.171, 7.39], [2.697, 3.353, 9.715], [5.459, 0.325, 10.149], [2.806, 8.315, 12.433], [6.693, 3.603, 12.027], [7.151, 4.893, 5.943], [1.87, 5.605, 8.259], [2.647, 4.184, 8.269], [4.549, 8.046, 6.281], [10.038, 4.964, 7.255], [6.98, 2.577, 9.521], [7.51, 5.27, 9.652], [6.504, 6.516, 9.57], [0.224, 9.252, 5.479], [7.584, 7.771, 9.665], [6.677, 8.81, 7.394], [6.054, 1.042, 11.511], [1.114, 0.074, 5.932], [10.056, 5.0, 5.624], [2.691, 8.866, 8.185], [0.391, 0.531, 7.3], [0.605, 2.257, 11.784], [3.065, 1.856, 10.293], [0.072, 7.45, 7.599], [1.223, 1.496, 5.151], [10.104, 6.068, 9.75], [8.686, 5.455, 11.904], [8.544, 4.627, 5.119], [2.912, 9.441, 9.699], [0.797, 4.043, 5.143], [2.125, 1.131, 14.348], [3.434, 2.932, 5.435], [6.827, 10.336, 9.449], [5.918, 7.465, 6.912], [4.088, 4.281, 7.534], [10.306, 6.548, 5.141], [1.568, 7.853, 13.283], [8.363, 1.619, 7.485], [0.286, 5.98, 8.28], [9.52, 3.602, 10.078], [2.669, 10.062, 5.985], [7.509, 4.766, 12.891], [9.507, 0.617, 8.107], [7.537, 9.067, 8.74], [5.611, 6.534, 8.205], [2.092, 7.518, 5.972], [8.942, 9.605, 8.212], [4.738, 3.371, 6.337], [8.511, 1.808, 11.645], [9.914, 1.068, 9.608], [7.131, 2.637, 7.875], [1.788, 3.089, 7.397], [8.254, 4.319, 14.199], [5.706, 2.26, 7.108], [6.842, 6.506, 5.975], [5.34, 5.11, 15.983], [4.513, 1.517, 9.576], [9.898, 2.169, 10.803], [5.714, 7.171, 12.388], [5.556, 6.639, 10.844], [4.123, 7.363, 12.82], [2.321, 8.388, 10.815], [4.507, 9.51, 10.11], [2.268, 0.446, 9.905], [3.262, 0.856, 13.233], [8.955, 5.067, 10.34], [1.808, 2.898, 5.759], [3.081, 8.616, 6.619], [0.094, 0.158, 18.086], [1.954, 9.089, 23.877], [9.17, 0.038, 20.238], [5.454, 9.087, 23.873], [0.405, 5.513, 17.968], [0.063, 6.421, 19.649], [9.35, 8.669, 16.65], [3.705, 2.69, 23.439], [3.466, 3.275, 18.905], [3.99, 1.576, 19.749], [8.837, 5.13, 20.292], [6.294, 5.838, 13.204], [3.707, 4.159, 22.048], [7.206, 4.158, 22.057], [5.113, 3.824, 17.515], [1.963, 6.646, 23.821], [6.523, 7.643, 17.825], [0.204, 4.162, 22.06], [7.204, 2.685, 23.443], [9.664, 9.827, 13.996], [5.48, 5.28, 20.264], [8.954, 6.645, 23.828], [5.426, 9.348, 18.403], [0.069, 1.453, 19.696], [5.397, 7.88, 20.006], [1.952, 0.458, 20.116], [3.878, 2.644, 16.456], [1.958, 3.838, 23.869], [7.208, 1.433, 21.857], [3.786, 6.556, 19.693], [3.713, 6.687, 21.862], [0.197, 1.436, 21.862], [3.432, 8.221, 18.497], [5.457, 5.276, 22.345], [0.202, 9.408, 22.063], [7.207, 6.686, 21.866], [3.693, 0.375, 18.152], [3.703, 9.407, 22.056], [8.952, 3.836, 23.876], [7.928, 1.573, 17.484], [1.914, 4.203, 17.641], [3.706, 7.938, 23.449], [1.949, 9.644, 18.43], [0.204, 7.941, 23.456], [8.954, 5.277, 22.352], [1.906, 9.735, 16.39], [5.456, 1.393, 23.809], [7.204, 7.938, 23.453], [3.703, 1.432, 21.857], [8.775, 7.521, 19.519], [7.206, 9.405, 22.058], [5.456, 6.643, 23.822], [10.378, 10.031, 15.782], [0.203, 2.689, 23.447], [5.3, 0.046, 20.157], [5.455, 0.021, 22.34], [0.206, 6.688, 21.871], [8.952, 9.088, 23.881], [1.953, 0.024, 22.345], [5.452, 3.835, 23.869], [7.34, 3.64, 19.925], [7.037, 4.885, 18.373], [1.968, 5.73, 20.233], [8.742, 2.487, 19.124], [1.953, 1.397, 23.813], [8.953, 0.025, 22.346], [6.961, 6.704, 19.576], [1.957, 5.278, 22.347], [1.802, 4.291, 15.689], [8.95, 1.394, 23.82], [4.97, 9.625, 16.314], [5.861, 2.528, 19.226], [3.654, 7.25, 15.94], [7.28, 10.3, 18.023], [4.122, 3.822, 14.218], [0.068, 2.879, 14.256], [3.616, 0.682, 16.034], [9.184, 1.199, 15.996], [9.14, 9.243, 18.651], [3.289, 1.885, 11.923], [6.59, 2.586, 16.614], [7.874, 6.066, 16.182], [4.602, 1.124, 14.127], [6.852, 10.317, 14.376], [0.7, 8.251, 19.117], [9.929, 8.479, 12.035], [6.673, 8.384, 12.705], [0.883, 2.725, 18.454], [3.623, 5.542, 17.951]]}, "structure_after_r2SCAN": {"cell_angstrom": [10.5, 10.5, 29.0], "elements": "O Si O Si O O Si Si O Si O Si O O O O Si O O O O Si Si O O O Si O O O O O Si O O O O Si O O O O Si O O Si Si Si O O O Si O O Si O O O O O O Si Si O O O O O Si Si Si Si O O O O O Hf O Hf O Hf O O O O Hf O O O Hf O O O Hf Hf O O O O O Hf O O O Hf O O O O O Hf Hf Hf Hf Hf Hf O O Hf O O O O Hf Hf O Hf O O Hf O Hf O O O O Hf Hf Hf O O O O Ba O Ba Ba Sc O Sc O O Ba O Ba O Ba O O O", "tags": "11000111100000111010100001100110101010001001010000001100100111111111110012121112111122121221121111122122122212211212212221221212222211112212121111111111111111111", "positions_angstrom": [[2.969, 9.83, 12.672], [7.021, 2.294, 11.117], [5.775, 4.204, 5.38], [0.482, 7.724, 6.024], [7.397, 4.171, 7.39], [2.708, 3.368, 9.698], [5.426, 0.322, 10.136], [2.618, 8.279, 12.358], [6.6, 3.611, 11.983], [7.151, 4.893, 5.943], [1.87, 5.605, 8.259], [2.647, 4.184, 8.269], [4.549, 8.046, 6.281], [10.038, 4.964, 7.255], [6.955, 2.578, 9.504], [7.476, 5.279, 9.64], [6.476, 6.524, 9.575], [0.224, 9.252, 5.479], [7.563, 7.774, 9.674], [6.677, 8.81, 7.394], [6.028, 1.046, 11.479], [1.114, 0.074, 5.932], [10.056, 5.0, 5.624], [2.691, 8.866, 8.185], [0.391, 0.531, 7.3], [0.596, 2.396, 11.704], [3.045, 1.842, 10.217], [0.072, 7.45, 7.599], [1.223, 1.496, 5.151], [10.08, 6.071, 9.74], [8.621, 5.413, 11.888], [8.544, 4.627, 5.119], [2.867, 9.444, 9.696], [0.797, 4.043, 5.143], [1.914, 1.325, 14.16], [3.434, 2.932, 5.435], [6.791, 10.318, 9.434], [5.918, 7.465, 6.912], [4.088, 4.281, 7.534], [10.306, 6.548, 5.141], [1.426, 7.682, 13.196], [8.363, 1.619, 7.485], [0.286, 5.98, 8.28], [9.48, 3.616, 9.977], [2.669, 10.062, 5.985], [7.387, 4.785, 12.851], [9.507, 0.617, 8.107], [7.537, 9.067, 8.74], [5.611, 6.534, 8.205], [2.092, 7.518, 5.972], [8.942, 9.605, 8.212], [4.738, 3.371, 6.337], [8.499, 1.895, 11.622], [9.894, 1.077, 9.601], [7.131, 2.637, 7.875], [1.788, 3.089, 7.397], [8.032, 4.374, 14.216], [5.706, 2.26, 7.108], [6.842, 6.506, 5.975], [4.549, 5.451, 15.84], [4.493, 1.495, 9.504], [9.878, 2.215, 10.76], [5.577, 7.18, 12.338], [5.465, 6.63, 10.794], [3.998, 7.42, 12.734], [2.222, 8.364, 10.735], [4.45, 9.524, 10.16], [2.228, 0.455, 9.82], [3.075, 0.871, 13.139], [8.923, 5.066, 10.313], [1.808, 2.898, 5.759], [3.081, 8.616, 6.619], [-0.865, 0.392, 17.913], [1.044, 9.353, 23.735], [8.23, 0.27, 20.072], [4.545, 9.351, 23.731], [-0.726, 5.814, 17.837], [-0.828, 6.77, 19.55], [8.448, 8.89, 16.415], [2.796, 2.954, 23.297], [2.477, 3.423, 18.556], [3.117, 1.855, 19.588], [7.906, 5.454, 20.158], [6.145, 5.833, 13.138], [2.798, 4.423, 21.906], [6.297, 4.422, 21.915], [4.256, 4.192, 17.396], [1.054, 6.91, 23.68], [6.181, 8.274, 17.933], [-0.706, 4.426, 21.919], [6.294, 2.949, 23.302], [9.349, 9.891, 13.849], [4.555, 5.61, 20.167], [8.044, 6.909, 23.687], [4.622, 9.64, 18.302], [-0.861, 1.634, 19.569], [4.543, 8.143, 19.795], [1.065, 0.73, 19.945], [3.662, 2.716, 16.209], [1.048, 4.102, 23.727], [6.299, 1.697, 21.716], [2.925, 6.844, 19.578], [2.803, 6.951, 21.721], [-0.713, 1.7, 21.721], [2.588, 8.509, 18.386], [4.548, 5.54, 22.203], [-0.708, 9.672, 21.921], [6.298, 6.95, 21.724], [2.896, 0.629, 17.994], [2.793, 9.671, 21.914], [8.043, 4.1, 23.735], [7.392, 1.967, 17.235], [0.906, 4.536, 17.736], [2.796, 8.202, 23.308], [1.119, 9.903, 18.286], [-0.706, 8.205, 23.315], [8.045, 5.541, 22.211], [1.121, 9.994, 16.262], [4.546, 1.657, 23.667], [6.295, 8.202, 23.311], [2.794, 1.696, 21.715], [7.995, 7.918, 19.652], [6.297, 9.669, 21.917], [4.546, 6.907, 23.681], [9.645, 10.222, 15.712], [-0.707, 2.953, 23.305], [4.444, 0.347, 20.015], [4.546, 0.285, 22.198], [-0.703, 6.952, 21.729], [8.043, 9.353, 23.739], [1.043, 0.289, 22.204], [4.542, 4.099, 23.728], [6.446, 3.923, 19.773], [6.099, 5.317, 18.327], [1.06, 5.913, 20.022], [7.847, 2.733, 19.085], [1.043, 1.661, 23.672], [8.043, 0.289, 22.205], [6.198, 7.026, 19.553], [1.048, 5.542, 22.205], [1.135, 4.496, 15.841], [8.041, 1.658, 23.678], [4.188, 9.639, 16.253], [4.859, 2.933, 19.172], [2.651, 7.326, 15.763], [6.394, 10.847, 17.681], [4.134, 3.809, 14.009], [-0.181, 2.973, 14.188], [3.07, 0.836, 15.91], [8.481, 1.407, 15.642], [8.032, 9.466, 18.422], [3.266, 1.86, 11.827], [6.243, 3.356, 16.682], [7.304, 6.006, 16.195], [4.386, 1.054, 14.07], [6.367, 10.023, 14.658], [-0.106, 8.483, 18.889], [9.598, 8.345, 12.11], [6.571, 8.359, 12.647], [-0.194, 2.981, 18.264], [2.811, 5.8, 17.881]]}, "run_times": ["melt and quench of 2 cells with the learned potential PET-MAD, 64 runs (161 atoms): 2,143 to 4,355 s each on 4 vCPUs (AMD EPYC, Intel Xeon).", "r²SCAN relaxation, 127 runs (161 atoms): 105 to 1,159 s each on 16 vCPUs (AMD EPYC, Intel Xeon).", "HSE06 single point, 4 runs (161 atoms): 403 to 1,160 s each on 16 vCPUs (AMD EPYC, Intel Xeon)."]}